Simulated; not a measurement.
{"formula": "CuInZrSe3", "space_group": "Cmcm", "property": "relaxed structure and formation energy", "method": {"name": "r²SCAN", "program": "our DFT code", "known_error": "On compounds other than oxides and halides in our tests, it missed measured formation enthalpies by 0.06 eV per atom and volumes by 1.6% on average. Its competing phases and elements may have used one too. Put on one zero, their energies agreed within 0.13 meV per atom in nine of ten, but about one magnetic run in fifty ended in another state."}, "notes": ["A learned potential took the relaxation's first steps, and DFT finished it. No distortion of lower symmetry was looked for, except any that an order of spins or orbitals brings, so the crystal may be unstable against one.", "The hull is built from a list of measured and predicted phases of these elements, in the same method. Most of those were relaxed by a learned potential and then loosely by DFT, which in a few left the potential's cell as it was.", "In our tests the cohesive energies of 22 transition metals missed by 0.4 eV per atom on average, and a compound carries its elements' errors in proportion.", "A label such as Se1 counts that element's sites, in the structure's order.", "Our list of phases has no other structure of this formula, so none was compared.", "r²SCAN puts Cu's and Ag's filled d levels too high, so such a compound's gap is typically 0.6 to 1.1 eV too narrow, and can close."], "caution": "Some of these results are doubtful; see the notes after them.", "values": {"formation_energy_eV_per_atom": -0.965, "energy_above_hull_meV_per_atom": 51, "cohesive_energy_eV_per_atom": 4.23, "band_gap_eV": 0.44, "gap_is_direct": true, "least_direct_gap_eV": 0.44, "density_g_per_cm3": 5.98, "volume_Å3_per_atom": 23.43, "magnetic_order": "none", "dimensions_of_bonding": 3, "is_polar": false, "nearest_neighbours_Å": {"Cu–Se": 2.4, "Zr–Se": 2.72, "In–Se": 3.23}, "neighbours": {"Cu": "4 Se (2 at 2.40 and 2 at 2.44 Å) and 4 Zr at 3.22 Å [CuSe₄ tetrahedron, angles 104 to 112°]", "In": "8 Se (2 at 3.23, 4 at 3.29 and 2 at 3.53 Å)", "Zr": "6 Se at 2.72 Å and 4 Cu at 3.22 Å [ZrSe₆ octahedron, angles 86 to 94°]", "Se1": "2 Cu at 2.44 Å (104° apart), 2 Zr at 2.72 Å and 2 In at 3.23 Å", "Se2": "1 Cu at 2.40 Å, 2 Zr at 2.72 Å and 3 In (2 at 3.29 and 1 at 3.53 Å)"}, "shortest_distances_of_other_pairs_Å": {"Cu–In": 3.66, "Cu–Cu": 3.84, "In–In": 3.84, "Zr–Zr": 3.84}, "lowest_mixture_of_other_formulas": [{"formula": "ZrSe2", "space_group": "P-3m1", "share_of_atoms": 0.5, "formation_energy_eV_per_atom": -1.577, "structure_is_from": "the Materials Project"}, {"formula": "InSe", "space_group": "P6_3/mmc", "share_of_atoms": 0.333, "formation_energy_eV_per_atom": -0.682, "structure_is_from": "the Materials Project"}, {"formula": "Cu", "share_of_atoms": 0.167}], "energy_above_that_mixture_meV_per_atom": 51}, "structure": {"cell": {"a": 3.845, "b": 14.425, "c": 10.137}, "sites": [["Cu", "4c", 0, 0.4647, 0.25], ["In", "4c", 0, 0.749, 0.25], ["Zr", "4a", 0, 0, 0], ["Se", "4c", 0, 0.0691, 0.25], ["Se", "8f", 0, 0.3716, 0.0532]], "relaxed_in": "r²SCAN", "before_relaxation": {"source": "a calculated one from the Alexandria database", "space_group": "Cmcm", "cell": {"a": 3.853, "b": 14.598, "c": 10.156}, "sites": [["Cu", "4c", 0, 0.4662, 0.25], ["In", "4c", 0, 0.7522, 0.25], ["Zr", "4a", 0, 0, 0], ["Se", "4c", 0, 0.0711, 0.25], ["Se", "8f", 0, 0.3716, 0.0531]]}}, "repeats": [{"of": "relaxation and ground state", "report": ["VASP relaxed CuInZrSe₃ again in r²SCAN, from our DFT code's structure but with its own starting spins, with VASP's own PAW files and energies of the elements. Our DFT code's values are in brackets.", "It has space group Cmcm, with a = 3.843 Å (3.845 Å), b = 14.417 Å (14.425 Å), c = 10.134 Å (10.137 Å), and no atom shifted by more than 0.003 Å within the cell.", "Formation energy: −0.967 eV per atom (−0.965).", "Volume: 23.40 Å³ per atom (23.43).", "Gap: 0.44 eV (0.44)."], "run_times": {"this_calculation": ["The learned potential PET-OMat, finite-difference Hessian to precondition DFT's relaxation, 2 runs (12 atoms): 13 to 16 s each on 4 vCPUs."]}}], "notes_on_the_results": {"notes": ["With a gap as narrow as this crystal's, r²SCAN can put the wrong valley lowest, as it does in Ge.", "The formation energy is relative to fcc Cu, tetragonal In, ω-Zr (lower in r²SCAN than its usual form) and trigonal Se.", "No moments survive from a start with parallel spins.", "The band gap is direct, at Γ."]}, "run_times": {"relaxation_and_ground_state": ["The learned potential PET-MAD, first guess at the structure, which DFT may not use (12 atoms): 14 s on 4 vCPUs (Intel Xeon).", "Our DFT code, r²SCAN single point, 2 runs (12 atoms): 20 s (48 k-points, spin-polarised) and 26 s (192 k-points) on 4 vCPUs (AMD EPYC).", "Our DFT code, r²SCAN relaxation, 2 runs (12 atoms): 10 s (144 k-points, 2 steps) and 18 s (80 k-points, 7 steps) on 16 vCPUs (AMD EPYC).", "Our DFT code, r²SCAN single point with band energies (12 atoms, 96 k-points, bands at 99 k-points): 13 s on 16 vCPUs (AMD EPYC).", "Our DFT code, r²SCAN single point with band energies (12 atoms, 96 k-points, bands at 4 k-points): 17 s on 4 vCPUs (AMD EPYC).", "Together these used 16 vCPU-minutes."]}}